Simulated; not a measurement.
{"formula": "Mg3Pt7", "space_group": "C2/m", "property": "plasma frequency and Fermi velocity", "method": {"name": "r²SCAN", "program": "The DFT code and BoltzTraP2 26.3.1", "known_error": "In our tests on 28 metals, its plasma frequencies missed the measured ones by 13% in the median and were mostly too high, most of all in the magnets Fe and FeSn, at 1.7 and 2.6 times the measured."}, "notes": ["BoltzTraP2 interpolated the bands from 2731 irreducible k-points. The sums over the Fermi surface are at 300 K, without spin–orbit coupling. The plasma frequency is Drude's, unscreened. All electrons are taken to have one mean free path λ, which isn't calculated. Correlations that make electrons heavier are left out."], "values": {"plasma_frequency_eV": 3.76, "rms_fermi_velocity_1e5_m_per_s": 3.66, "resistivity_times_mean_free_path_1e-16_ohm_m2": 14.7, "lowest_plasma_frequency_eV": 3.04, "highest_plasma_frequency_eV": 4.14, "resistivity_times_mean_free_path_along_best_axis_1e-16_ohm_m2": 12.0, "resistivity_times_mean_free_path_along_worst_axis_1e-16_ohm_m2": 21.4}, "structure": {"cell": {"a": 14.296, "b": 3.956, "c": 5.543, "beta": 102.69}, "sites": [["Mg", "2a", 0, 0, 0], ["Mg", "4i", 0.194, 0, 0.6065], ["Pt", "2c", 0, 0, 0.5], ["Pt", "4i", 0.2017, 0, 0.1051], ["Pt", "4i", 0.3973, 0, 0.6976], ["Pt", "4i", 0.4, 0, 0.1971]], "relaxed_in": "r²SCAN", "starting_structure": "a calculated one from the Alexandria database"}, "ground_state": {"method": "r²SCAN", "program": "dft", "energy_above_hull_meV_per_atom": 17, "magnetic_order": "none"}, "notes_on_the_results": {"notes": ["The plasma frequency is 4.14 eV at 13° from c, 4.00 along b and 3.04 at 13° from the normal to the bc plane, with a root mean square of 3.76. On their own k-mesh, these sums have 0.62 states per eV and atom at the Fermi level.", "The resistivity times λ is 12.0 × 10⁻¹⁶ Ω m² at 8° from c, 13.6 along b and 21.4 at 8° from the normal to the bc plane, with a harmonic mean of 14.7."]}, "run_times": {"this_property": ["r²SCAN single point with band energies, 9 runs (10 atoms, 315 k-points): from 12 s (bands at 148 k-points) to 30 s (bands at 1,101 k-points) on 16 vCPUs (AMD EPYC), summing to 3.1 min.", "BoltzTraP2, band interpolation and Boltzmann transport, 4 runs (10 atoms, 7 bands): from 5 s (148 irreducible k-points) to 36 s (2,731 irreducible k-points) on 4 vCPUs (Intel Xeon), summing to 57 s.", "Together these used 53 vCPU-minutes."]}}